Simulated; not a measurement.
{"formula": "GeSi2O6", "space_group": "C2/c", "property": "point defect", "of": {"defect": "interstitial O"}, "method": {"name": "HSE06 supercell at one k-point, with the atoms held where r²SCAN left them after a search in PBEsol, and corrected for its size", "program": "VASP 6.6.1, with our DFT code for the band gap and the permittivities, and pydefect 0.10.1 for the correction"}, "notes": ["Charges from +2 to −2 were calculated, in a supercell of 72 atoms whose images lie 10.5 Å apart. There, at one mean-value k-point, away from Γ, VASP relaxed 16 defect structures with PBEsol, and then, with r²SCAN, the best at each charge that the defect held. A relaxation stops, often at its first step in the second functional, once it is predicted to gain under 4 meV more in the first or 8 meV in the second, and that gain is counted. One that runs out of steps may have up to 50 meV left. The size correction (after Kumagai and Oba) uses a static permittivity of 3.7 to 5.1 by axis.", "Each charge's spin was chosen at a k-point that splits degenerate levels, and in PBEsol unless another came close there, so a higher one may be the true one. Only its likeliest places were calculated, so a lower one may have been missed. Only the nearest neighbours are listed, so longer bonds may be left out.", "The remaining notes are on the crystal's structure and ground state.", "The gap in r²SCAN is typically 20 to 30% too narrow, by our tests."], "caution": "Some of these results are doubtful; see the notes after them.", "structure": {"cell": {"a": 10.458, "b": 10.718, "c": 5.202, "beta": 120.38}, "sites": [["Ge", "4e", 0, 0.2088, 0.25], ["Si", "8f", 0.2117, 0.4201, 0.2928], ["O", "8f", 0.1145, 0.1161, 0.5543], ["O", "8f", 0.1092, 0.297, 0.1539], ["O", "8f", 0.1745, 0.4807, 0.5319]], "relaxed_in": "r²SCAN", "starting_structure": "a calculated one from the Alexandria database"}, "values": {"host_band_gap_eV": 6.63, "stable_charges": [1, 0, -1, -2], "transition_levels": [{"charges": "+1/0", "above_valence_band_eV": 1.25, "below_conduction_band_eV": 5.38}, {"charges": "0/-1", "above_valence_band_eV": 3.94, "below_conduction_band_eV": 2.69}, {"charges": "-1/-2", "above_valence_band_eV": 4.3, "below_conduction_band_eV": 2.33}]}, "ground_state": {"method": "r²SCAN", "program": "our DFT code", "energy_above_hull_meV_per_atom": 42, "magnetic_order": "none"}, "notes_on_the_results": {"notes": ["VASP then ran HSE06 on four of the defect's structures and on the perfect cell, with the atoms held. Those are the states that were stable in r²SCAN or might become so, and the hybrid hasn't tested any other charge. The valence-band top is the perfect cell's highest level, moved by r²SCAN's step from its k-point to the true top, and the gap of 6.6 eV is HSE06's by our DFT code.", "As the Fermi level rises through the gap, the defect's charge goes from +1 to 0, then −1, then −2. (+1/0) lies 1.25 eV above the valence-band top and 5.38 eV below the conduction-band bottom. (0/−1) lies 3.94 eV above the valence-band top and 2.69 eV below the conduction-band bottom. (−1/−2) lies 4.30 eV above the valence-band top and 2.33 eV below the conduction-band bottom.", "Counting from the valence-band top, the study from r²SCAN's energies, in the same gap, has (+1/0) at 1.24 eV; (0/−1) at 3.75 eV; (−1/−2) at 4.30 eV.", "At a charge of −2, it has 1 Si at 1.82 Å and 2 Ge at 1.95 to 2.08 Å. At a charge of −1, with one unpaired electron and 95% of the atoms' spin on two O, it has 1 Si at 1.83 Å, 1 Ge at 1.86 Å and 1 O at 2.07 Å, and 2 O atoms have moved 0.6 to 0.7 Å away from it. At a charge of 0, it has 1 O at 1.47 Å and 1 Si at 1.66 Å, and one O atom has moved 0.8 Å away from it. At a charge of +1, with one unpaired electron and 79% of the atoms' spin on one O, it has 1 O at 1.37 Å.", "At a charge of +1, HSE06 leaves a force of 1.1 eV/Å, net of any in the perfect cell, on an atom, so that state might gain up to some tenths of an eV by relaxing.", "HSE06 often makes so wide a gap too narrow, by a few tenths of an eV or, in the widest, by over 2 eV, so levels may lie further from one edge or both than is given, and one just inside the true gap may be missed.", "The remaining notes are on the crystal's structure and ground state.", "The crystal's relaxation moved far from the starting structure."], "on_the_method": {"known_error": "This sort of defect wasn't checked systematically, but donors' levels deeper than 0.1 eV were 0.3 eV from measured ones on average, and anion vacancies' 0.5 eV."}}, "run_times": {"this_property": ["Our DFT code, r²SCAN single point (18 atoms, 45 k-points): 8 s on 4 vCPUs (Intel Xeon 6975P-C).", "Our DFT code, HSE06 single point (18 atoms, 24 k-points): 36 s on 16 vCPUs (AMD EPYC).", "Our DFT code, r²SCAN single point with band energies (18 atoms, 90 k-points, bands at 4 k-points): 16 s on 4 vCPUs (AMD EPYC).", "Our DFT code, r²SCAN DFPT Γ-point phonons, permittivity and Born charges with their ground state (18 atoms, 45 k-points, further k-points of its own for the field's response): 29 s on 16 vCPUs (AMD EPYC).", "pydefect, finite-size charge corrections, 18 runs: 2 to 3 s each on 4 vCPUs (Intel Xeon), summing to 39 s.", "Its runs, timed or not, include those on the perfect crystal, and the semilocal search for the defect's structures."]}}